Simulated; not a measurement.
{"formula": "In2S3", "space_group": "I4_1/amd", "property": "point defect", "of": {"defect": "interstitial S"}, "method": {"name": "r²SCAN supercell at one k-point, searched from several starting structures in PBEsol, corrected for its size, and set against HSE06's band edges", "program": "VASP 6.6.1, with our DFT code for the band edges and the permittivity, and pydefect 0.10.1 for the correction", "known_error": "This sort of defect wasn't checked systematically, but donors' levels deeper than 0.1 eV were 0.4 eV from measured ones on average, and anion vacancies' 0.6 eV; formation energies were 0.5 eV off for Schottky and Frenkel pairs, nearly all in halides, and a like calculation of neutral oxygen vacancies was 0.8 eV off."}, "notes": ["Charges from +4 to −2 were calculated, in a supercell of 80 atoms whose images lie 10.9 Å apart. There, at one mean-value k-point, away from Γ, VASP relaxed 27 defect structures with PBEsol, and then, with r²SCAN, the best at each charge that the defect held. A relaxation stops, often at its first step in the second functional, once it is predicted to gain under 4 meV more in the first or 8 meV in the second, and that gain is counted. One that runs out of steps may have up to 50 meV left. The size correction (after Kumagai and Oba) uses a static permittivity of 12.2 to 12.8 by axis.", "Only its likeliest places were calculated, so a lower one may have been missed. Only the nearest neighbours are listed, so longer bonds may be left out.", "The remaining notes are on the crystal's structure and ground state.", "The gap in r²SCAN is typically 20 to 30% too narrow, by our tests."], "caution": "Some of these results are doubtful; see the notes after them.", "structure": {"origin_choice": 2, "cell": {"a": 7.678, "c": 32.653}, "sites": [["In", "8c", 0, 0, 0], ["In", "8e", 0, 0.25, 0.2045], ["In", "16h", 0, 0.018, 0.6679], ["S", "16h", 0, 0.0066, 0.7493], ["S", "16h", 0, 0.0118, 0.0778], ["S", "16h", 0, 0.0217, 0.4129]], "relaxed_in": "r²SCAN", "starting_structure": "a measured one from the Crystallography Open Database"}, "values": {"host_band_gap_eV": 1.87, "stable_charges": null, "transition_levels": [{"charges": "+2/+1", "above_valence_band_eV": null, "below_conduction_band_eV": null}, {"charges": "+1/0", "above_valence_band_eV": null, "below_conduction_band_eV": null}], "formation_energy_with_fermi_level_at_valence_band_top_eV": {"+2": -1.08, "+1": null, "0": 1.4}, "formation_energy_with_fermi_level_in_mid_gap_eV": null, "growth_for_these_energies": {"favours_the_defect": "most", "chemical_potentials_from_elements_at_0_K_eV": {"S": 0.0}, "in_equilibrium_with": ["elemental S"]}, "opposite_growth": {"chemical_potentials_from_elements_at_0_K_eV": {"S": -1.03}, "in_equilibrium_with": ["solid InS from the Materials Project"], "adds_to_formation_energy_eV": 1.03}, "unpaired_electrons": {"+2": 0, "+1": 1, "0": 0}}, "ground_state": {"method": "r²SCAN", "program": "our DFT code", "energy_above_hull_meV_per_atom": 0, "magnetic_order": "none"}, "notes_on_the_results": {"notes": ["Aligned by the mean electrostatic potential, HSE06's valence-band top lies 0.39 eV below r²SCAN's, and its conduction-band bottom 0.08 eV above r²SCAN's, whose gap is 1.40 eV with the supercell's settings. Unless it is said below, a deep level stays put while those edges move, so its depth changes by that edge's shift.", "The charges' crossing (+2/0) lies 1.24 eV above the valence-band top.", "At a charge of 0, it has 1 S at 1.95 Å. At a charge of +2, it has 2 S at 2.11 Å. At a charge of +4, it has 2 S at 2.01 Å. At a charge of +1 the defect has the localised electron. 35% of its orbital is on one S, with 31% in all on three more S nearby. The first S's 2 bonds to S, of 2.11 Å, change by between −0.12 and +0.61 Å. The angle between those two bonds opens from 120° to 131°.", "The following capture's numbers are only for information, and aren't settled, since the energy of one of its two charges isn't. At a charge of +1 the defect can capture a hole from the valence-band top, which frees 1.02 eV. The atoms then move, by 7.1 amu^½ Å in mass-weighted distance, and give 0.73 eV to phonons, so the emission peaks at 0.29 eV. Of that relaxation, 0.10 eV is the correction for the cell's size, mostly for the ions' polarisation beyond it. The motion and its forces are only those within the cell. By the forces that set off that motion, the phonons' mean energy is 17 meV, and so the Huang–Rhys factor is 44. That makes the band 0.26 eV wide at half its height in the cold, and 0.47 eV at 300 K. The two states' parabolas cross 0.03 eV up, which is the classical barrier to capture without light. Any error in HSE06's gap passes into these energies.", "The search stops at a charge of +4, though the defect has more electrons to lose. So a level may be missing, and the formation energy too high where the Fermi level is low.", "At a charge of +1 the electron is loosely trapped. In our tests such ones came out up to 1.1 eV deeper than in HSE06, so that charge's energy and levels aren't settled. At a charge of +4, but for the move of the valence-band top to HSE06's, holes are bound hardly more deeply than in the perfect crystal, if at all, and may lie on the host. So that charge isn't counted. That charge may be the lowest in mid-gap, so the energy there isn't settled. Whether a charge more positive than +2 is stable isn't known, since that turns on an energy that this method can't give.", "These numbers aren't settled, and are only for information. The charges that came out stable are +4, +2, +1 and 0. With the Fermi level at the valence-band top, the formation energy came out at −1.59 eV at a charge of +4, −1.31 eV at +3 and −0.06 eV at +1. A localised carrier's energy is from an orbital of the distorted cell without it, and moves with its band edge from r²SCAN to HSE06. Counted from the valence-band top, the runs put the level (+4/+2) at 0.26 eV, the level (+2/+1) at 1.02 eV and the level (+1/0) at 1.46 eV. In mid-gap the formation energy came out at 0.79 eV.", "With the Fermi level at the valence-band top, the formation energy is 6.55 eV at a charge of −2. By these runs that charge is never stable, and in a larger cell the defect may not keep it.", "With the Fermi level less than 0.54 eV above the valence-band top its energy is below zero, so it would form until it had pushed the Fermi level back."]}, "run_times": {"this_property": ["Our DFT code, r²SCAN single point (40 atoms, 9 k-points): 25 s on 4 vCPUs (Intel Xeon Platinum 8259CL).", "Our DFT code, HSE06 single point with band energies (40 atoms, 9 k-points, bands at 1 k-point): 75 s on 32 vCPUs (AMD EPYC).", "Our DFT code, r²SCAN single point with band energies (40 atoms, 25 k-points, bands at 4 k-points): 55 s on 4 vCPUs (Intel Xeon Platinum 8259CL).", "Our DFT code, r²SCAN DFPT Γ-point phonons, permittivity and Born charges with their ground state (40 atoms, 25 k-points, further k-points of its own for the field's response): 10 s on one H100 GPU.", "pydefect, finite-size charge corrections, 32 runs: 2 to 9 s each on 4 vCPUs (AMD EPYC), summing to 1.7 min.", "Its runs, timed or not, include those on the perfect crystal, and any on an element, but not those behind its hull of competing phases."]}}